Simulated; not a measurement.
{"title": "The residual resistivity of Al (fcc) with As on sites of Al, 2.9 for each 100 of all its sites", "composition, at.%": {"Al": 97.1, "As": 2.9}, "the perfect crystal": "Al (fcc), Fm-3m (225)", "series": ["The residual resistivity of Al (fcc) with As on sites of Al", "The residual resistivity of Al (fcc) with defects, about 3 for each 100 of all the crystal's sites", "The residual resistivity of metals with As on sites of the host, about 3 for each 100 of all the crystal's sites"], "method": "The Kubo–Greenwood formula, summed by our own script on the levels and velocities of plane-wave PAW DFT in VASP 6.6.1, in r²SCAN, PBEsol and LDA, all on structures that PBEsol relaxed at 400 eV on 2×2×2 k-points. Each method has one self-consistent run on each cell, on 8 other inequivalent k-points, at 400 eV, with a Gaussian smearing of 0.1 eV and the PBE PAW datasets Al and As. The runs have no spin, and no moments were tried. A periodic cell conducts perfectly by itself, so each one's conductivity, as a mean over directions, was summed with an added scattering rate η of 0.1 to 0.5 eV (a Lorentzian's half width), and fitted to 1/(ρ + aη) + cη. The result is the cells' mean ρ, and the extrapolation is our own. The atoms are at rest, so it leaves out phonons, as well as grain boundaries, surfaces, spin–orbit coupling and localisation beyond the cell.", "structures found by": "Three supercells of different shapes each had 208 Al sites. In each, 6 random Al atoms were replaced by As. Each cell was shaken and relaxed on the learned potential PET-MAD, and PBEsol then relaxed its atoms and its cell. The disorder is frozen in, and wasn't annealed. We didn't calculate whether the crystal would hold so much, or would hold it in this form, so a real film may instead have other defects, clusters or a second phase.", "our tests": "We compared about 680 of our results with about 3 defects for each 100 sites, in PBEsol, with the dilute limit by another method and program, which they needn't match exactly. In hosts with ample carriers, about 530 defects with no spin gave a median of 0.99 times that limit, with four fifths between 0.78 and 1.22 times, and all between 0.3 and 2.5. Another 70 weak scatterers, whose limit is under 5 µΩ·cm, gave 0.8 to 2.3 times, and 34 that were run with spin 0.2 to 1.9. In semimetals and other hosts with few carriers, 46 gave 0.1 to 3.3 times. That leaves out the cases that we call unresolved and ten whose guests lay in another place, and no larger amount was compared. The functionals share these errors, so their spread is no bound on them.", "lab check": "This method narrowly passed its lab check on crystals. r²SCAN (or PBEsol, for three with moments) was off by a factor of 1.32 on average, where our limit for passing is 1.35, against the measured residual resistivities of 21 crystals with 2 to 26% of vacancies or solutes. It gave 0.6 to 1.3 times the measured value, but 3.5 times for one nitride whose perfect crystal is unstable. It put in the right order all ten pairs that differ only in amount, and whose measured values differ by over 20%. None had interstitials or exchanged atoms, and none was of NiAl, TiN, Ru, Mo, Rh or Ir.", "results": {"r²SCAN": {"the residual resistivity, in µΩ·cm": 5.3, "the same from each cell alone, µΩ·cm": [6.0, 4.9, 5.0], "the same from η of 0.2 to 0.6 eV, µΩ·cm": 5.8, "the same for the perfect crystal, which should give zero, µΩ·cm": 0.0, "states at the Fermi level, per eV and atom": 0.38, "the perfect crystal's states there": 0.41}, "PBEsol": {"the residual resistivity, in µΩ·cm": 4.7, "the same from each cell alone, µΩ·cm": [5.2, 4.3, 4.4], "the same from η of 0.2 to 0.6 eV, µΩ·cm": 5.0, "the same for the perfect crystal, which should give zero, µΩ·cm": 0.1, "states at the Fermi level, per eV and atom": 0.41, "the perfect crystal's states there": 0.43}, "LDA": {"the residual resistivity, in µΩ·cm": 4.5, "the same from each cell alone, µΩ·cm": [5.1, 4.2, 4.3], "the same from η of 0.2 to 0.6 eV, µΩ·cm": 4.9, "the same for the perfect crystal, which should give zero, µΩ·cm": 0.1, "states at the Fermi level, per eV and atom": 0.41, "the perfect crystal's states there": 0.42}}, "the methods' range, as % of their mean": 17, "the resistivity over the number of defects for each 100 of all the sites, µΩ·cm": {"r²SCAN": 1.8, "PBEsol": 1.6, "LDA": 1.6}, "each element's rough share of the states at the Fermi level within the atoms' spheres, in r²SCAN, %": {"Al": 94, "As": 6}, "the relaxed cells, in PBEsol": {"density, g/cm³": 2.89, "the perfect crystal's density, g/cm³": 2.76, "swelling over the perfect crystal with as many sites, % by volume (unsure by 0.5 points or more)": 0.4, "the largest principal strain of any cell against the perfect crystal, at equal volumes, % (unsure by up to 2 points)": 0.9, "rms move of the atoms from their sites, Å": 0.03, "shortest and typical distance from an atom of the first element to the nearest of the second, Å": {"As–As": [3.11, 4.52], "As–Al": [2.65, 2.79], "Al–Al": [2.77, 2.82]}}, "the first cell": {"vectors, Å": [[3.974, -10.013, 10.043], [4.064, -8.101, -12.178], [14.02, 6.022, -0.031]], "atoms, Å": [["Al", 18.12, -4.06, -10.21], ["Al", 18.08, -6.08, -8.17], ["Al", 18.06, -8.08, -6.17], ["Al", 16.06, -12.1, -4.16], ["Al", 18.05, -10.08, -4.16], ["Al", 20.05, -8.07, -4.16], ["Al", 16.05, -14.07, -2.12], ["Al", 18.05, -12.08, -2.15], ["Al", 20.05, -10.07, -2.14], ["Al", 12.08, -6.09, -10.19], ["Al", 14.06, -4.06, -10.17], ["Al", 16.08, -2.08, -10.17], ["Al", 10.08, -10.09, -8.15], ["Al", 12.06, -8.09, -8.17], ["Al", 14.05, -6.07, -8.16], ["Al", 16.06, -4.07, -8.17], ["Al", 10.05, -12.1, -6.17], ["Al", 12.06, -10.09, -6.15], ["Al", 14.05, -8.08, -6.16], ["Al", 16.06, -6.07, -6.18], ["Al", 18.07, -4.07, -6.16], ["Al", 10.06, -14.1, -4.14], ["Al", 12.05, -12.09, -4.14], ["Al", 14.05, -10.08, -4.15], ["Al", 16.04, -8.07, -4.15], ["Al", 18.05, -6.06, -4.15], ["Al", 9.96, -16.01, -2.12], ["Al", 12.04, -14.08, -2.13], ["Al", 14.04, -12.08, -2.13], ["Al", 16.04, -10.07, -2.14], ["Al", 18.04, -8.06, -2.13], ["Al", 16.04, -12.07, -0.12], ["Al", 18.04, -10.07, -0.12], ["Al", 20.03, -8.05, -0.11], ["Al", 6.03, -8.07, -10.13], ["Al", 8.06, -6.04, -10.13], ["Al", 10.06, -4.07, -10.16], ["Al", 6.04, -10.09, -8.15], ["Al", 8.05, -8.07, -8.16], ["Al", 10.06, -6.07, -8.16], ["Al", 12.05, -4.06, -8.15], ["Al", 14.05, -2.05, -8.15], ["Al", 16.06, -0.05, -8.13], ["Al", 6.03, -12.1, -6.15], ["Al", 8.04, -10.08, -6.17], ["Al", 10.05, -8.07, -6.14], ["Al", 12.05, -6.07, -6.14], ["Al", 14.05, -4.06, -6.14], ["Al", 16.06, -2.07, -6.16], ["Al", 8.04, -12.09, -4.14], ["Al", 10.04, -10.08, -4.13], ["Al", 12.04, -8.07, -4.13], ["Al", 14.05, -6.06, -4.13], ["Al", 16.04, -4.05, -4.13], ["Al", 8.0, -14.05, -2.11], ["Al", 10.03, -12.08, -2.11], ["Al", 12.04, -10.08, -2.11], ["Al", 14.04, -8.07, -2.12], ["Al", 16.04, -6.05, -2.12], ["Al", 18.04, -4.04, -2.11], ["Al", 8.01, -16.09, -0.08], ["Al", 10.02, -14.07, -0.09], ["Al", 12.03, -12.08, -0.1], ["Al", 14.03, -10.06, -0.11], ["Al", 16.03, -8.06, -0.11], ["Al", 18.04, -6.04, -0.1], ["Al", 14.03, -12.07, 1.91], ["Al", 16.03, -10.05, 1.91], ["Al", 18.02, -8.04, 1.91], ["Al", 4.04, -8.08, -8.13], ["Al", 6.03, -6.06, -8.13], ["Al", 8.04, -4.06, -8.12], ["Al", 6.04, -8.07, -6.13], ["Al", 8.04, -6.07, -6.13], ["Al", 10.04, -4.07, -6.13], ["Al", 12.05, -2.05, -6.13], ["Al", 14.03, -0.04, -6.14], ["Al", 6.03, -10.08, -4.13], ["Al", 8.03, -8.07, -4.13], ["Al", 10.03, -6.07, -4.11], ["Al", 12.04, -4.07, -4.12], ["Al", 14.02, -2.06, -4.11], ["Al", 6.02, -12.07, -2.1], ["Al", 8.02, -10.07, -2.11], ["Al", 10.03, -8.07, -2.1], ["Al", 12.03, -6.06, -2.1], ["Al", 14.03, -4.05, -2.1], ["Al", 16.04, -2.06, -2.08], ["Al", 8.02, -12.06, -0.08], ["Al", 10.02, -10.07, -0.09], ["Al", 12.03, -8.06, -0.08], ["Al", 14.03, -6.05, -0.08], ["Al", 16.03, -4.04, -0.08], ["Al", 8.02, -14.06, 1.93], ["Al", 10.02, -12.06, 1.93], ["Al", 12.02, -10.05, 1.93], ["Al", 14.03, -8.04, 1.93], ["Al", 16.02, -6.03, 1.93], ["Al", 18.03, -4.03, 1.93], ["Al", 14.03, -10.05, 3.93], ["Al", 16.02, -8.04, 3.94], ["Al", 18.02, -6.02, 3.95], ["Al", 4.04, -6.06, -6.11], ["Al", 6.04, -4.05, -6.11], ["Al", 8.05, -2.04, -6.11], ["Al", 4.04, -8.08, -4.11], ["Al", 6.02, -6.05, -4.1], ["Al", 8.04, -4.05, -4.1], ["Al", 10.05, -2.04, -4.1], ["Al", 12.05, -0.03, -4.09], ["Al", 14.01, 2.0, -4.08], ["Al", 6.03, -8.06, -2.09], ["Al", 8.04, -6.07, -2.09], ["Al", 10.03, -4.05, -2.08], ["Al", 12.04, -2.04, -2.08], ["Al", 14.01, -0.02, -2.06], ["Al", 6.02, -10.05, -0.07], ["Al", 8.02, -8.06, -0.07], ["Al", 10.03, -6.05, -0.07], ["Al", 12.02, -4.04, -0.06], ["Al", 14.02, -2.04, -0.07], ["Al", 16.02, -0.03, -0.08], ["Al", 6.01, -12.05, 1.95], ["Al", 8.02, -10.05, 1.96], ["Al", 10.03, -8.05, 1.95], ["Al", 12.03, -6.04, 1.95], ["Al", 14.01, -4.03, 1.95], ["Al", 16.02, -2.02, 1.94], ["Al", 8.01, -12.05, 3.98], ["Al", 10.02, -10.04, 3.96], ["Al", 12.02, -8.03, 3.97], ["Al", 14.02, -6.03, 3.96], ["Al", 16.01, -4.02, 3.96], ["Al", 14.03, -8.04, 5.96], ["Al", 16.01, -6.01, 5.98], ["Al", 18.0, -4.0, 5.97], ["Al", 6.01, -14.05, 3.94], ["Al", 4.03, -4.03, -4.07], ["Al", 6.06, -2.04, -4.1], ["Al", 8.04, -0.04, -4.09], ["Al", 4.03, -6.04, -2.06], ["Al", 6.08, -4.07, -2.07], ["Al", 8.03, -2.02, -2.07], ["Al", 10.04, -0.04, -2.07], ["Al", 12.02, 2.0, -2.05], ["Al", 14.04, 4.01, -2.05], ["Al", 4.02, -8.05, -0.05], ["Al", 6.03, -6.06, -0.06], ["Al", 8.03, -4.04, -0.06], ["Al", 10.01, -2.02, -0.05], ["Al", 12.02, -0.04, -0.08], ["Al", 14.04, 2.0, -0.07], ["Al", 6.01, -8.04, 1.96], ["Al", 8.03, -6.05, 1.95], ["Al", 10.01, -4.02, 1.96], ["Al", 12.01, -2.0, 1.96], ["Al", 14.02, -0.03, 1.95], ["Al", 6.0, -10.04, 3.98], ["Al", 8.01, -8.04, 3.99], ["Al", 10.01, -6.02, 3.97], ["Al", 12.01, -4.01, 3.97], ["Al", 14.01, -2.01, 3.98], ["Al", 16.0, 0.0, 3.97], ["Al", 5.99, -12.07, 5.98], ["Al", 8.0, -10.04, 5.99], ["Al", 10.0, -8.03, 5.97], ["Al", 12.0, -5.99, 5.97], ["Al", 14.0, -4.0, 5.99], ["Al", 16.01, -1.99, 5.99], ["Al", 14.02, -5.98, 8.01], ["Al", 16.01, -3.98, 8.0], ["Al", 2.01, -4.04, -2.04], ["Al", 6.04, -0.01, -2.05], ["Al", 4.0, -4.08, -0.03], ["Al", 6.04, -2.02, -0.02], ["Al", 7.99, -0.02, -0.02], ["Al", 10.02, 2.0, -0.03], ["Al", 12.04, 4.04, -0.04], ["Al", 3.99, -6.03, 1.98], ["Al", 6.05, -4.07, 1.96], ["Al", 8.0, -2.02, 1.98], ["Al", 9.99, -0.02, 1.98], ["Al", 3.99, -8.02, 3.98], ["Al", 6.0, -6.02, 3.99], ["Al", 8.0, -4.02, 3.99], ["Al", 10.0, -2.01, 4.0], ["Al", 12.0, 0.0, 4.0], ["Al", 5.99, -8.02, 6.01], ["Al", 8.0, -6.01, 6.0], ["Al", 9.99, -4.0, 6.0], ["Al", 12.0, -1.99, 6.01], ["Al", 5.97, -10.03, 7.98], ["Al", 8.02, -8.0, 8.0], ["Al", 9.98, -5.99, 8.02], ["Al", 2.02, -2.0, -0.02], ["Al", 6.02, 2.03, 0.0], ["Al", 1.96, -4.05, 1.99], ["Al", 6.0, 0.01, 2.0], ["Al", 3.98, -4.03, 4.02], ["Al", 3.98, -6.02, 6.03], ["Al", 3.98, -8.01, 8.03], ["Al", 8.05, -18.09, -2.13], ["As", 16.01, -0.08, -4.11], ["As", 12.05, -7.97, 8.0], ["As", 4.18, -2.09, -2.0], ["As", 12.02, 1.98, 1.91], ["As", 3.82, 0.25, 0.01], ["As", 4.06, -2.15, 2.03]]}, "run_times": ["relaxations with the learned potential PET-MAD, and not DFT, 4 runs (208 atoms): 49 to 80 s each on 4 vCPUs (AMD EPYC).", "PBEsol relaxation, in VASP, 4 runs (208 atoms): 243 to 1,322 s each on 32 vCPUs (AMD EPYC, Intel Xeon).", "r²SCAN single point with optical matrix elements, in VASP, 6 runs (208 atoms): 614 to 2,170 s each on 32 vCPUs (AMD EPYC).", "PBEsol single point with optical matrix elements, in VASP, 6 runs (208 atoms): 307 to 508 s each on 32 vCPUs (AMD EPYC, Intel Xeon).", "LDA single point with optical matrix elements, in VASP, 6 runs (208 atoms): 200 to 846 s each on 32 vCPUs (AMD EPYC, Intel Xeon)."]}